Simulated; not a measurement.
{"formula": "FePt", "space_group": "I4_1/amd", "property": "magnetic ground state among collinear orders", "method": {"name": "r²SCAN", "program": "dft", "known_error": "On metals of V to Ni other than oxides and halides in our tests, it told rightly whether a magnet has a net moment or is an antiferromagnet in 82 of 96, made strong magnets' net moments 14% too large on average, and gave moments to 13 of 22 that have no magnetic order. Its competing phases and elements may have used any of our builds. Put on one zero, their energies agreed within 0.13 meV per atom in nine of ten, but about one magnetic run in fifty ended in another state."}, "notes": ["The moments are spins alone, and a site's is that within a sphere whose radius is about 0.4 of its atom's shortest bond.", "The values with spin–orbit coupling rest on a further run, with no atom moved and the spins started along c. All the others leave it out.", "Moments that are too large can reverse the polarisation's sign, as they do in iron.", "r²SCAN puts the magnetic metals Cr, Fe and Co too low in energy beside many of their compounds, so one that has been made can seem unstable, most of all where that element is among its competing phases.", "In our tests r²SCAN made most magnetic metals' net moments too large, a few by over half. A weak moment can be several times too large, and even a large one may not be real."], "caution": "Some of these results are doubtful; see the notes after them.", "values": {"magnetic_order": "ferromagnetic", "kind_of_order_is_decided_in_this_method": true, "net_moment_μB_per_formula_unit": 3.61, "magnetisation_T": 1.5, "site_moments_μB": {"Fe": 3.28, "Pt": 0.46}, "spin_polarisation_at_fermi_level_percent": -63, "with_spin_orbit": {"sizes_of_spin_moments_μB": {"Fe": 3.27, "Pt": 0.45}, "net_spin_moment_μB_per_formula_unit": 3.58}, "without_it_on_the_same_k_points": {"sizes_of_spin_moments_μB": {"Fe": 3.28, "Pt": 0.46}, "net_spin_moment_μB_per_formula_unit": 3.61}, "list_of_orders": [{"order": "parallel spins", "energy_meV_per_magnetic_atom": 0}, {"order": "spins opposed in 3/4 of the Fe–Fe pairs at 2.72 Å, half at 3.77 Å and 3/4 at 6.19 Å", "energy_meV_per_magnetic_atom": 43}, {"order": "spins opposed in 3/4 of the Fe–Fe pairs at 2.72 Å, half at 3.77 Å and 1/4 at 6.19 Å", "energy_meV_per_magnetic_atom": 60}, {"order": "spins opposed in half of the Fe–Fe pairs at 2.72 Å, half at 3.77 Å and half at 6.19 Å", "energy_meV_per_magnetic_atom": 92}, {"order": "spins opposed in all of the Fe–Fe pairs at 2.72 Å, none at 3.77 Å and all at 6.19 Å", "energy_meV_per_magnetic_atom": 159}]}, "measured": ["Measured on FePt (chemically ordered): ordered moment 2.8 μB (for Fe, neutron diffraction).", "Measured on FePt (CuAuI type, P4/mmm): ordered moment 2.8 μB (for Fe, 300 K, atomically ordered).", "Measured on FePt (CuAuI type, P4/mmm): ordered moment 2.8 μB (for Fe, 300 K, ordered, moment parallel to c, neutron diffraction).", "Measured on FePt (P4/mmm): saturation magnetisation 1.43 T (298 K).", "Measured on FePt (L1_0, P4/mmm): saturation magnetisation 1.433 T.", "Measured on FePt (L1_0, P4/mmm): saturation magnetisation 1.433 T (approximate).", "Measured on FePt (P4/mmm): saturation moment per atom 1.7 μB (magnetization).", "Measured on FePt (L1_0, P4/mmm): saturation moment per atom 1.7 μB (approximate value, magnetometry)."], "structure": {"origin_choice": 2, "cell": {"a": 3.769, "c": 7.873}, "sites": [["Fe", "4a", 0, 0.75, 0.125], ["Pt", "4b", 0, 0.25, 0.375]], "relaxed_in": "r²SCAN", "starting_structure": "a calculated one from the Alexandria database"}, "ground_state": {"method": "r²SCAN", "program": "dft", "energy_above_hull_meV_per_atom": 63}, "notes_on_the_results": {"notes": ["By their coarse meshes of k-points, the list's energies can be several meV off.", "The polarisation is averaged over about 0.1 eV, and is negative since it favours the minority spin.", "The crystal lies 63 meV per atom above another structure of this formula, a measured one (COD 1540807) in space group P4/mmm.", "This is the lowest state found from ten collinear starts. The list's distances and energies, per Fe, are from rougher runs with fewer k-points, on the structure relaxed from parallel spins. With the two compared states relaxed and with the full k-points, the best other state of short period (spins opposed in 3/4 of the pairs at 2.72 Å, half at 3.77 Å and 1/4 at 6.19 Å) lies 50 meV per Fe higher. An order that turns over less often, as with two layers up and two down, or unevenly, as with one spin in four, lies closer to parallel spins, at +35 meV per Fe with the full k-points, but isn't counted as the best other state. The list leaves out further states, from +109 up."]}}